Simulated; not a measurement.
{"formula": "NaScW2O8", "space_group": "P2/c", "property": "refractive index and optical absorption", "method": {"name": "r²SCAN by independent particles, moved to HSE06's gap, without excitons, local fields, phonons or spin–orbit coupling", "program": "dft", "known_error": "In our tests on 54 crystals with direct gaps over 1.2 eV, it missed the refractive index measured below the gap by 3% on average, while Abbe numbers were about a quarter too high, and absorption near the edge was often only half the measured."}, "notes": ["If p, d or f levels of W form a band edge, spin–orbit coupling mixes them, which can brighten a weak or forbidden transition, though not one that parity forbids.", "The onsets share the error of HSE06's gap. In our tests on 35 oxides of early transition metals to which it gave over 4 eV, HSE06's gap was always wider than the measured one, mostly an edge of absorption, by 1.0 eV on average.", "The remaining notes are on the crystal's structure and ground state.", "In a wide-gap oxide of Ti, V, Nb, Ta, Mo or W, the gap in r²SCAN is typically 0 to 15% below the measured edge of absorption, by our tests."], "caution": "The crystal's structure or ground state is in some doubt; see the notes after the results.", "values": {"refractive_index_at_long_wavelengths": 2.08, "electronic_permittivity": 4.34, "refractive_index_at_589_nm": 2.14, "refractive_index_at_589_nm_by_polarisation": {"along b": 2.09, "at 10° from c": 2.16, "at 11° from a": 2.17}, "birefringence_at_long_wavelengths": 0.075, "birefringence_at_589_nm": 0.083, "abbe_number": 28, "onset_of_direct_absorption_at_1_per_μm_eV": 4.93, "onset_above_band_gap_eV": 0.16, "onset_of_direct_absorption_at_10_per_μm_eV": 5.07, "direct_absorption_at_589_nm_per_μm": 0, "efficiency_of_an_ideal_solar_cell_0.5_μm_thick_by_direct_absorption_percent": 0.0}, "structure": {"cell": {"a": 10.032, "b": 5.785, "c": 5.015, "beta": 91}, "sites": [["Na", "2e", 0, 0.1875, 0.25], ["Sc", "2f", 0.5, 0.1829, 0.25], ["W", "4g", 0.2569, 0.3186, 0.75], ["O", "4g", 0.1422, 0.125, 0.62], ["O", "4g", 0.1666, 0.4077, 0.0553], ["O", "4g", 0.3692, 0.3862, 0.4457], ["O", "4g", 0.3855, 0.1244, 0.9009]], "relaxed_in": "r²SCAN", "starting_structure": "a calculated one from the Materials Project"}, "ground_state": {"method": "r²SCAN", "program": "dft", "energy_above_hull_meV_per_atom": 7, "magnetic_order": "none"}, "notes_on_the_results": {"notes": ["Every transition is moved up by 1.09 eV, which makes the least direct gap 4.83 eV, as in HSE06. The band gap in HSE06 is 4.77 eV, and without phonons nothing is absorbed between the two.", "The transition across r²SCAN's least direct gap, at Γ, is forbidden or nearly so: its Kane energy 2|p|²/m is under 0.01 eV. The first transition at that point whose mean Kane energy is 1 eV or more lies 1.08 eV higher.", "The polarisations' onsets lie close together: their spread, from where one reaches 1 per μm to where all do, is 0.06 eV.", "Up to 12 eV, the mean ε₂, smoothed by 0.1 eV, has peaks of 6.9 at 7.1 eV and 4.4 at 10.4 eV.", "The remaining notes are on the crystal's structure and ground state.", "The crystal lies 7 meV per atom above another structure of this formula, one built by analogy with a form of LiScW₂O₈, in space group C2/c."]}, "run_times": {"this_property": ["HSE06 single point with band energies (24 atoms, 16 k-points, bands at 5 k-points): 28 s on 16 vCPUs (Intel Xeon).", "r²SCAN single point with independent-particle optics (24 atoms, 75 k-points, 192 bands, k·p interpolation between the k-points): 3.2 min on 4 vCPUs (Intel Xeon).", "r²SCAN single point with independent-particle optics (24 atoms, 75 k-points, 1 k-point for the optics, 70 empty bands): 62 s on 4 vCPUs (Intel Xeon).", "Together these used 25 vCPU-minutes."]}}